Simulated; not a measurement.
{"formula": "CdS2", "space_group": "Pa-3", "property": "point defect", "of": {"defect": "Br on S's site"}, "method": {"name": "r²SCAN supercell at one k-point, searched from several starting structures in PBEsol, corrected for its size, and set against HSE06's band edges", "program": "VASP 6.6.1, with our DFT code for the band edges and the permittivity, and pydefect 0.10.1 for the correction", "known_error": "Twenty donors' levels were 0.15 eV from measured ones on average, but the seven deeper than 0.1 eV were 0.4 off and the worst 1.4, and localised holes were up to 0.8 eV too deep; formation energies were 0.5 eV off for Schottky and Frenkel pairs, nearly all in halides, and a like calculation of neutral oxygen vacancies was 0.8 eV off."}, "notes": ["Charges from +1 to −1 were calculated, in a supercell of 48 atoms whose images lie 11.0 Å apart. There, at one mean-value k-point, away from Γ, VASP relaxed ten defect structures with PBEsol, and then, with r²SCAN, the best at each charge that the defect held. A relaxation stops, often at its first step in the second functional, once it is predicted to gain under 4 meV more in the first or 8 meV in the second, and that gain is counted. One that runs out of steps may have up to 50 meV left. The size correction (after Kumagai and Oba) uses a static permittivity of 13.0.", "The remaining notes are on the crystal's structure and ground state.", "The gap in r²SCAN is typically 20 to 30% too narrow, by our tests."], "caution": "Some of these results are doubtful; see the notes after them.", "structure": {"cell": {"a": 6.346}, "sites": [["Cd", "4a", 0, 0, 0], ["S", "8c", 0.4054, 0.4054, 0.4054]], "relaxed_in": "r²SCAN", "starting_structure": "a calculated one from the Materials Project"}, "values": {"host_band_gap_eV": 2.2, "stable_charges": [1, 0, -1], "transition_levels": [{"charges": "+1/0", "above_valence_band_eV": null, "below_conduction_band_eV": null}, {"charges": "0/-1", "above_valence_band_eV": 0.69, "below_conduction_band_eV": 1.5, "kind": "hole localised at the defect"}], "formation_energy_with_fermi_level_at_valence_band_top_eV": {"+1": 1.44, "0": 1.55, "-1": 2.25}, "formation_energy_with_fermi_level_in_mid_gap_eV": 1.15, "growth_for_these_energies": {"favours_the_defect": "most", "chemical_potentials_from_elements_at_0_K_eV": {"Br": -1.08, "S": 0.0}, "in_equilibrium_with": ["the phases into which the crystal would decompose, in its place", "Br₂ gas at 1000 K and 1 bar", "elemental S"]}, "unpaired_electrons": {"+1": 0, "0": 1, "-1": 0}, "capture_of_a_carrier": {"charge_before": 0, "captures": "electron", "zero_phonon_line_eV": 1.5, "relaxation_energy_eV": 0.64, "mean_phonon_energy_meV": 25, "huang_rhys_factor": 25.6, "classical_barrier_to_nonradiative_capture_eV": 0.29, "emission_peak_if_radiative_eV": 0.86, "emission_width_at_300_K_eV": 0.45}}, "ground_state": {"method": "r²SCAN", "program": "our DFT code", "energy_above_hull_meV_per_atom": 51, "magnetic_order": "none"}, "notes_on_the_results": {"notes": ["Aligned by the mean electrostatic potential, HSE06's valence-band top lies 0.39 eV below r²SCAN's, and its conduction-band bottom 0.21 eV above r²SCAN's, whose gap is 1.59 eV with the supercell's settings. Unless it is said below, a deep level stays put while those edges move, so its depth changes by that edge's shift.", "The level (+1/0) isn't settled, since if the localised hole comes out too deep, it comes out too near the valence band. The crossing (+1/−1) doesn't depend on that, and lies 0.40 eV above the valence-band top. At the level (0/−1) the hole is localised on and around one S (one with 4 Cd neighbours). Its energy is taken from the orbital that it empties, in the distorted cell with that orbital filled, since r²SCAN would spread it out, and moves with the valence-band top from r²SCAN to HSE06.", "At a charge of +1, it has 1 S at 2.23 Å, where S had 1 S at 2.08 Å. At a charge of −1, it has 3 Cd at 2.78 Å and 1 S at 3.27 Å, where S had 1 S at 2.08 Å and 3 Cd at 2.71 Å, and one S atom has moved 1.0 Å away from the defect's site. At a charge of 0 the defect has the localised hole. 57% of its orbital is on one S, with 26% on one Br nearby. The S's 4 bonds to Cd, of 2.49 to 3.08 Å, lengthen by between 0.08 and 0.90 Å. The S moves 0.62 Å relative to those neighbours.", "These energies put the crystal 51 meV per atom above its competing phases of other formulas, so it is taken as level with them, which narrows the chemical potentials' range or fixes them.", "At a charge of 0 the defect can capture an electron from the conduction-band bottom, which frees 1.50 eV. The atoms then move, by 6.4 amu^½ Å in mass-weighted distance, and give 0.64 eV to phonons, so the emission peaks at 0.86 eV. Of that relaxation, 0.17 eV is the correction for the cell's size, mostly for the ions' polarisation beyond it. The motion and its forces are only those within the cell. By the forces that set off that motion, the phonons' mean energy is 25 meV, and so the Huang–Rhys factor is 26. That makes the band 0.30 eV wide at half its height in the cold, and 0.45 eV at 300 K. The two states' parabolas cross 0.29 eV up, which is the classical barrier to capture without light. Any error in HSE06's gap passes into these energies. Stiff modes rule the phonons' mean energy, so the Huang–Rhys factor is a lower bound. The electron is taken from its band's edge, though by this method it first traps itself in this crystal, by 0.65 eV, which would lower the zero-phonon line by as much. In our tests in GaN, this method's emission peaks were 0.15 to 0.9 eV too low.", "These numbers aren't settled, and are only for information. Counted from the valence-band top, the runs put the level (+1/0) at 0.11 eV.", "Br₂ is taken as no richer than at 1000 K and 1 bar, and all else is at 0 K. No growth is in equilibrium with so unstable a crystal. Its own atoms' chemical potentials are on average 0.05 eV higher than those that are used, and one element's may be many times that, which would shift the formation energies, but not the levels.", "The charge 0 is stable by only 0.29 eV, which is within this method's error, so it may not be stable at all. Only the nearest neighbours are listed, so longer bonds may be left out."]}, "run_times": {"this_property": ["Our DFT code, r²SCAN single point (12 atoms, 54 k-points): 6 s on 4 vCPUs (Intel Xeon).", "Our DFT code, HSE06 single point with band energies (12 atoms, 54 k-points, bands at 2 k-points): 40 s on 16 vCPUs (AMD EPYC).", "Our DFT code, r²SCAN single point with band energies (12 atoms, 5×5×5 k-mesh, bands at 4 k-points): 6 s on 4 vCPUs (AMD EPYC).", "Our DFT code, r²SCAN DFPT Γ-point phonons, permittivity and Born charges with their ground state (12 atoms, 54 k-points, further k-points of its own for the field's response): 17 s on 16 vCPUs (AMD EPYC).", "pydefect, finite-size charge corrections, 14 runs: 2 to 3 s each on 4 vCPUs (AMD EPYC), summing to 37 s.", "Its runs, timed or not, include those on the perfect crystal, and any on an element, but not those behind its hull of competing phases."]}}